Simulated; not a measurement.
{"formula": "Ca2Cu2Ge3", "space_group": "Cmcm", "property": "orbital make-up of the electronic states", "method": {"name": "r²SCAN, with Löwdin's projections of the states", "program": "our DFT code", "known_error": "In our tests on 61 crystals, our DFT code and VASP agreed within 0.05 eV on a centre and 1 point on a share nine times in ten, but another choice of orbitals often changes a share by 10 to 60% of itself, and typically moves a centre by 0.1 eV, or by 0.3 for an early metal's d and 0.7 for a metal's p."}, "notes": ["Our DFT code projects the states on free atoms' orbitals, made orthogonal by Löwdin's method, and our own script averages over energy, so counts and shares are approximate.", "A shell's centre is the mean energy of the middle 80% of its filled states, over all its element's atoms, and its marks are the means around their 10% and 90% points. Its count includes its share of the bonds, so a formally empty shell has one too.", "Energies are from the Fermi level, and states are counted down to −12 eV, or −17 for Ge 4s and Ge 4p. A shell may have gaps between its marks, so its centre is a mean and needn't be a level. Weight in a distant band can pull a mark far out, and the centre too.", "Densities of states are of both spins, and are converged to about 5%, except beside narrow peaks and in dips. Those at the Fermi level are averaged over about 0.1 eV, so beside a steep edge they take in its tail.", "The rest of the states lies in shells that aren't named, such as most elements' outer s, or in no orbital, as between the atoms. Most metals' empty p shells aren't projected on, so their neighbours' counts and shares take in part of that weight.", "The empty d shell of Ca is projected on for the shares, and not for the counts.", "The d shell of Ca is wide enough to take in part of the neighbours' states, so its weight at the Fermi level can be too high."], "structure": {"cell": {"a": 4.301, "b": 18.21, "c": 6.749}, "sites": [["Ca", "4c", 0, 0.0564, 0.25], ["Ca", "4c", 0, 0.84, 0.25], ["Cu", "8f", 0, 0.311, 0.5641], ["Ge", "4c", 0, 0.2256, 0.25], ["Ge", "8f", 0, 0.4375, 0.0686]], "relaxed_in": "r²SCAN", "starting_structure": "a calculated one from the Alexandria database"}, "values": {"filled_shells": {"Cu 3d": {"electrons_per_atom": 9.8, "centre_eV": -3.03, "lower_mark_eV": -3.9, "upper_mark_eV": -2.1}, "Ge 4s": {"electrons_per_atom": 1.5, "centre_eV": -8.63, "lower_mark_eV": -11.0, "upper_mark_eV": -3.5}, "Ge 4p": {"electrons_per_atom": 3.5, "centre_eV": -2.71, "lower_mark_eV": -6.1, "upper_mark_eV": -0.6}}, "states_at_the_fermi_level_per_eV_per_atom": 0.31, "mean_states_per_eV_per_atom_in_ranges_from_the_fermi_level": {"−1.5 to 0 eV": 0.47, "−0.3 to 0 eV": 0.33, "0 to 0.3 eV": 0.3, "0 to 1.5 eV": 0.21}, "shares_at_the_fermi_level_percent": {"Ge 4p": 52, "Ca 3d": 26, "Cu 3d": 13, "Ge 4s": 3, "the rest": 6}, "states_at_the_fermi_level_per_eV_per_atom_of_its_element": {"Ca 3d": 0.29, "Cu 3d": 0.14, "Ge 4s": 0.02, "Ge 4p": 0.37}}, "ground_state": {"method": "r²SCAN", "program": "our DFT code", "energy_above_hull_meV_per_atom": 32, "magnetic_order": "none"}, "notes_on_the_results": {"notes": ["Within 1.5 eV of the Fermi level the density of states, per eV and atom and averaged over about 0.1 eV, is highest (0.63) at −0.95 eV. Within 1.5 eV of the Fermi level it is lowest (0.14) at +1.20 eV."]}, "run_times": {"this_property": ["Our DFT code, r²SCAN single point with density of states, 2 runs (14 atoms, 486 k-points, 2,560-point k-mesh for the density of states): 59 to 87 s each on 16 vCPUs (AMD EPYC).", "Of these, the runs added for the analysis of the shells (methods run: r²SCAN) used 23 vCPU-minutes.", "Of these, the runs added for the analysis of the Fermi level (methods run: r²SCAN) used 16 vCPU-minutes.", "A calculation may also rest on runs that weren't added for it."]}}